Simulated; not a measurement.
{"reaction": "AlMe2Cl(thf) → AlMe2Cl + THF", "what": "Loss of thf from chlorodimethyl(tetrahydrofuran)aluminium as a neutral molecule, in the gas", "ligands": {"Me": "methyl", "thf": "tetrahydrofuran"}, "about": "Each species is calculated as one uncharged molecule in vacuum, in its lowest form found, whatever its form in a real solid, liquid or vapour. Molecules are chosen to fill series, and some have never been made.", "series": ["Loss of L from AlMe2ClL as a neutral molecule, in the gas"], "method": {"program": "The DFT code, in Gaussian basis sets, with all electrons and scalar relativity (X2C).", "structures": "Shapes, conformers and spins were searched with the learned potential OrbMol-v2. The lowest few of each spin were then relaxed in PBE0-D3(BJ), which also gave the harmonic vibrations. That used x2c-TZVPPall on C and H, and the energies' basis on other atoms.", "energies": "Single points on those structures, each with a search for lower electronic states, in x2c-TZVPPall (quadruple zeta from K on) with added diffuse functions, and with no counterpoise correction. Open shells are unrestricted, and so is a singlet where that lowers it. Each species has the spin that is lowest in ωB97M-V, which is the main method. ωB97M(2) is a double hybrid.", "CCSD(T)": "On restricted Hartree–Fock orbitals, in x2c-TZVPPall, plus MP2's change on going to x2c-QZVPPall with added diffuse functions. Hf to Hg instead have cc-pwCVTZ-PP and cc-pwCVQZ-PP, with core potentials. The valence is correlated, with any shells just under it, and the rest is frozen. It isn't extrapolated to a complete basis.", "thermal_terms": "An ideal gas at 1 bar, of rigid rotors with PBE0-D3(BJ)'s unscaled harmonic vibrations. The entropy of modes under about 100 cm⁻¹ is damped by Grimme's formula. Only one conformer counts, so entropies and free energies of floppy molecules are rough. All the methods share these terms, and the spin–orbit shift.", "charges_and_bond_orders": "Intrinsic charges and spin populations come from the DFT code's own form of intrinsic atomic orbitals, and bond orders are Wiberg–Mayer indices in similar orbitals.", "spin_orbit_coupling": "Only degenerate radicals' first-order lowering is counted, from their PBE0 orbitals, or for a free atom from the DFT code's built-in PBE atom."}, "check_against_measurements": "On 25 measured binding enthalpies of neutral ligands (mostly CO on transition metals, and amines and ethers on group 13), ωB97M-V is off by a mean of 13 kJ/mol (12%), and misses the marks that were set beforehand. Its changes between like molecules are 52% off, and 23 of the 27 clear ones have the right sign. The other methods' mean errors are PBE0-D3(BJ) 14% (a miss), r²SCAN-D4 17% (a miss), ωB97M(2) 27% (a miss), CCSD(T) 9.9% on 18. CCSD(T)'s leaves out 2 cases with a free Cu atom or opposed spins, withheld by a rule made after this check showed that such values can be far off.", "check_of_the_search": "Of 139 random reactions that were searched again, with 2.5 times the effort and other random starts, 0 of 263 species and 2 of 32 saddles came out over 4 kJ/mol lower. The largest fall in a barrier was 41 kJ/mol (13%). The reaction enthalpies moved by a mean of 0.1 kJ/mol (0.04%). That leaves out 1 whose repeat hadn't ended.", "products_less_reactants": {"enthalpy_at_298_K_kJ_per_mol": {"ωB97M-V": 116.2, "PBE0-D3(BJ)": 110.5, "r²SCAN-D4": 115.3, "ωB97M(2)": 115.1, "CCSD(T)": 117.7}, "agreement": "The 5 values agree on its sign. They span 7 kJ/mol, or 6% of ωB97M-V's.", "its_parts_kJ_per_mol": {"ωB97M-V electronic energy": 123.9, "spin–orbit shift": 0.0, "PBE0-D3(BJ) zero-point energy": -8.5, "heating to 298 K": 0.9}, "PBE0-D3(BJ)_entropy_at_298_K_J_per_mol_K": 178, "ωB97M-V_Gibbs_energy_at_1_bar_kJ_per_mol": {"298 K": 63, "500 K": 27, "700 K": -8}, "D3(BJ)_dispersion's_part_of_PBE0's_value_kJ_per_mol": 19.2}, "the_broken_bond_in_PBE0-D3(BJ)": {"ligand": "thf", "distances_Å": {"Al–O": 1.95}, "bond_order": 0.36, "relaxed_force_constant_N_per_m": 114, "ligand's_intrinsic_charge_e": 0.23, "ligand's_Bader_charge_e": 0.0, "electronic_energy_to_part_the_unrelaxed_fragments_kJ_per_mol": 147, "their_relaxation_afterwards_kJ_per_mol": {"the rest": -25, "the ligand": -5}}, "ceilings_on_the_rate": {"method": "A rough ceiling, as no path was searched: the equilibrium constant, times the rate at which the two products would rejoin if every collision of hard spheres 5 Å across did so, and at most kT/h. A barrier to rejoining, a change of spin or the need to line up makes the real rate lower, perhaps by powers of ten. It's the forward rate alone, in the high-pressure limit, so a small molecule at a reactor's pressure can be far slower, and a surface far faster. The rates aren't checked against measurements, and an error of 10 kJ/mol changes one 8-fold at 300 °C. The methods share their entropies, whose error can be tenfold too, and isn't in the spread.", "200 °C": {"log10_of_the_rate_per_s": {"ωB97M-V": 6.3, "PBE0-D3(BJ)": 6.9, "r²SCAN-D4": 6.4, "ωB97M(2)": 6.4, "CCSD(T)": 6.1}, "spread_across_methods_in_powers_of_ten": 0.8, "in_ωB97M-V": {"set_by": "the products' parting", "ΔH_kJ_per_mol": 114, "log10_of_the_prefactor_of_exp(−ΔH/RT)_per_s": 18.8}}, "300 °C": {"log10_of_the_rate_per_s": {"ωB97M-V": 8.4, "PBE0-D3(BJ)": 9.0, "r²SCAN-D4": 8.5, "ωB97M(2)": 8.5, "CCSD(T)": 8.3}, "spread_across_methods_in_powers_of_ten": 0.7, "in_ωB97M-V": {"set_by": "the products' parting", "ΔH_kJ_per_mol": 112, "log10_of_the_prefactor_of_exp(−ΔH/RT)_per_s": 18.7}}, "400 °C": {"log10_of_the_rate_per_s": {"ωB97M-V": 9.9, "PBE0-D3(BJ)": 10.4, "r²SCAN-D4": 10.0, "ωB97M(2)": 10.0, "CCSD(T)": 9.8}, "spread_across_methods_in_powers_of_ten": 0.6, "in_ωB97M-V": {"set_by": "the products' parting", "ΔH_kJ_per_mol": 111, "log10_of_the_prefactor_of_exp(−ΔH/RT)_per_s": 18.5}}}, "species": [{"species": "AlMe2Cl(thf)", "name": "chlorodimethyl(tetrahydrofuran)aluminium", "formula": "C6H14AlClO", "spin": "singlet", "starts_relaxed": {"by the learned potential": 40, "by DFT, until clearly higher": 3}, "in_PBE0-D3(BJ)": {"bonds_to_the_centre": [{"ligand": "Me", "count": 2, "distances_Å": {"Al–C": 1.958}, "bond_order": 0.79, "relaxed_force_constant_N_per_m": 226, "ligand's_intrinsic_charge_e": -0.41}, {"ligand": "Cl", "count": 1, "distances_Å": {"Al–Cl": 2.175}, "bond_order": 0.79, "relaxed_force_constant_N_per_m": 178, "ligand's_intrinsic_charge_e": -0.47}, {"ligand": "thf", "count": 1, "distances_Å": {"Al–O": 1.95}, "bond_order": 0.36, "relaxed_force_constant_N_per_m": 114, "ligand's_intrinsic_charge_e": 0.23}], "angles_degrees": {"C–Al–C": [122], "C–Al–Cl": [114], "C–Al–O": [103], "Cl–Al–O": [97]}, "centre's_charge_e": {"intrinsic": 1.07, "Bader": 2.38}, "dipole_moment_D": 5.86, "highest_filled_level_eV": -7.06, "orbital_gap_eV": 6.58, "zero_point_energy_kJ_per_mol": 505.8, "entropy_at_298_K_J_per_mol_K": 469, "strongest_harmonic_infrared_bands_[cm⁻¹,km/mol]": [[707, 84], [727, 127], [898, 74], [1062, 91], [1221, 74]], "atoms_Å": "Al 0.000 0.000 0.000; C 0.556 -1.304 -1.351; H -0.287 -1.896 -1.722; H 0.986 -0.792 -2.217; H 1.319 -1.998 -0.989; C -1.384 1.337 -0.356; H -1.068 1.995 -1.171; H -1.599 1.983 0.499; H -2.326 0.876 -0.670; Cl 1.644 0.748 1.212; C -0.554 -2.619 3.166; C -0.721 -1.210 3.721; C -1.351 -0.479 2.558; O -0.808 -1.124 1.373; C -0.120 -2.350 1.743; H 0.185 -3.209 3.707; H -1.504 -3.157 3.184; H 0.252 -0.772 3.949; H -1.343 -1.169 4.614; H -2.435 -0.598 2.521; H -1.094 0.577 2.510; H 0.953 -2.164 1.673; H -0.409 -3.113 1.024"}}, {"species": "AlMe2Cl", "name": "chlorodimethylaluminium (DMAC)", "formula": "C2H6AlCl", "spin": "singlet", "starts_relaxed": {"by the learned potential": 16, "by DFT, until clearly higher": 1}, "in_PBE0-D3(BJ)": {"bonds_to_the_centre": [{"ligand": "Me", "count": 2, "distances_Å": {"Al–C": 1.941}, "bond_order": 0.83, "relaxed_force_constant_N_per_m": 238, "ligand's_intrinsic_charge_e": -0.37}, {"ligand": "Cl", "count": 1, "distances_Å": {"Al–Cl": 2.114}, "bond_order": 0.94, "relaxed_force_constant_N_per_m": 235, "ligand's_intrinsic_charge_e": -0.39}], "angles_degrees": {"C–Al–C": [128], "C–Al–Cl": [116]}, "centre's_charge_e": {"intrinsic": 1.14, "Bader": 2.31}, "dipole_moment_D": 2.12, "highest_filled_level_eV": -7.92, "orbital_gap_eV": 7.22, "zero_point_energy_kJ_per_mol": 189.9, "entropy_at_298_K_J_per_mol_K": 350, "strongest_harmonic_infrared_bands_[cm⁻¹,km/mol]": [[454, 36], [693, 64], [722, 99], [748, 165], [1220, 48]], "atoms_Å": "Al 0.000 0.000 0.000; C -1.931 0.052 -0.186; H -2.400 -0.671 0.487; H -2.225 -0.234 -1.200; H -2.353 1.036 0.026; C 1.180 1.457 0.505; H 0.649 2.398 0.658; H 1.944 1.617 -0.261; H 1.714 1.215 1.428; Cl 0.928 -1.859 -0.391"}}, {"species": "THF", "name": "tetrahydrofuran", "formula": "C4H8O", "smiles": "C1CCOC1", "spin": "singlet"}], "run_times": ["search over shapes, conformers and spins, with the learned potential OrbMol-v2, 3 runs (10 to 23 atoms): 16 to 224 s each on 4 vCPUs (AMD EPYC).", "PBE0-D3(BJ) relaxations and vibrations, in the DFT code (23 atoms): 274 s on 8 vCPUs (Intel Xeon).", "single points in four functionals, with PBE0's charges and bond orders, in the DFT code (23 atoms): 115 s on 8 vCPUs (AMD EPYC).", "PBE0-D3(BJ) relaxations and vibrations, in the DFT code, 2 runs (10 to 13 atoms): 22 to 24 s each on 4 vCPUs (AMD EPYC).", "single points in four functionals, with PBE0's charges and bond orders, in the DFT code, 2 runs (10 to 13 atoms): 35 to 46 s each on 4 vCPUs (AMD EPYC).", "CCSD(T) in a triple-zeta basis, and MP2 in a quadruple-zeta one, in the DFT code (23 atoms): 446 s on 32 vCPUs (AMD EPYC).", "CCSD(T) in a triple-zeta basis, and MP2 in a quadruple-zeta one, in the DFT code (10 atoms): 15 s on 8 vCPUs (AMD EPYC).", "CCSD(T) in a triple-zeta basis, and MP2 in a quadruple-zeta one, in the DFT code (13 atoms): 18 s on 16 vCPUs (AMD EPYC).", "PBE0-D3(BJ) single points of the two unrelaxed fragments, in the DFT code (10 atoms): 8 s on 8 vCPUs (AMD EPYC)."]}